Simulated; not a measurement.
{"formula": "TlCr(SeO4)2", "space_group": "P-3", "property": "magnetic ground state among collinear orders", "method": {"name": "r²SCAN", "program": "dft", "known_error": "On insulators without a U in our tests, it told rightly whether a magnet has a net moment or is an antiferromagnet in 124 of 135, missed measured ordered moments by 0.4 μB on average, and gave an order to 9 of 22 that really have none. Its competing phases and elements may have used any of our builds. Put on one zero, their energies agreed within 0.13 meV per atom in nine of ten, but about one magnetic run in fifty ended in another state."}, "notes": ["The moments are spins alone, and a site's is that within a sphere whose radius is about 0.4 of its atom's shortest bond.", "The values with spin–orbit coupling rest on a further run, with no atom moved and the spins started along c. All the others leave it out.", "The nearest spins form triangles, whose three spins can't all be opposed. So a non-collinear order, which this search leaves out, may be lower."], "caution": "Some of these results are doubtful; see the notes after them.", "structure": {"cell": {"a": 4.945, "c": 8.528}, "sites": [["Tl", "1a", 0, 0, 0], ["Cr", "1b", 0, 0, 0.5], ["Se", "2d", "1/3", "2/3", 0.2998], ["O", "2d", "1/3", "2/3", 0.1097], ["O", "6g", 0.0323, 0.3342, 0.3616]], "relaxed_in": "r²SCAN", "starting_structure": "a calculated one, made by putting other elements into a structure from the Materials Project or the Crystallography Open Database and relaxing it with the learned potential PET-OMat"}, "values": {"magnetic_order": "antiferromagnetic", "kind_of_order_is_decided_in_this_method": false, "net_moment_μB_per_formula_unit": 0.0, "site_moments_μB": {"Cr": [2.4, -2.4]}, "with_spin_orbit": {"sizes_of_spin_moments_μB": {"Cr": 2.41}}, "without_it_on_the_same_k_points": {"sizes_of_spin_moments_μB": {"Cr": 2.41}}, "list_of_orders": [{"order": "the ground state's order (spins opposed in 2/3 of the Cr–Cr pairs at 4.95 Å and all at 8.53 Å)", "energy_meV_per_magnetic_atom": -0.4}, {"order": "spins opposed in 2/3 of the Cr–Cr pairs at 4.95 Å and none at 8.53 Å", "energy_meV_per_magnetic_atom": -0.4}, {"order": "spins opposed in none of the Cr–Cr pairs at 4.95 Å and all at 8.53 Å", "energy_meV_per_magnetic_atom": 0.0}, {"order": "parallel spins", "energy_meV_per_magnetic_atom": 0}]}, "ground_state": {"method": "r²SCAN", "program": "dft", "energy_above_hull_meV_per_atom": 8}, "notes_on_the_results": {"notes": ["By their coarse meshes of k-points, the list's energies can be several meV off.", "The lowest orders that were compared lie within 1 meV per magnetic atom of each other, so in this method the crystal would order only below about 10 K, if at all, unless other pairs of spins couple more strongly.", "The magnetic order is undecided, since the lowest states are too close to rank with confidence. One of them has a net moment of 3.0 μB per formula unit, and the values are for another. Spins are opposed in 2/3 of the Cr–Cr pairs at 4.95 Å. The spins form alternating (011) layers, 3.8 Å apart.", "This is the lowest state found from five collinear starts. The list's distances and energies, per Cr, are from rougher runs with fewer k-points, on the structure relaxed from parallel spins. With the full k-points, and relaxed only where that promised a gain, this state lies 0.4 meV per Cr below parallel spins. Relaxing this order promised next to no gain, so its structure is the one to which the parallel start relaxed. The list leaves out the state without moments, which lies at +2684.", "Without a U, the gap in r²SCAN of a compound with moments on an open d shell can be several times too narrow."]}}